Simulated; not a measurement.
{"formula": "Sr3LaIn2", "space_group": "Pmc2_1", "property": "Bader charges", "method": {"name": "r²SCAN, with Bader's analysis of the density", "program": "our DFT code", "known_error": "In our tests on over 100 crystals, our DFT code's and VASP's mean charges of an element differed by 0.01 e in the median, and by about 0.3 e at most, in perchlorates, where our DFT code's match a calculation with all the electrons."}, "notes": ["Sites are numbered by element in the order of the structure's list, and are given only where an element's atoms differ by 0.05 e or more.", "A Bader charge is not an oxidation state: in a salt it's usually smaller, and in an alloy it also counts how the atoms share the space.", "Our own script averages the atoms' charges, and gives any maximum of the density on a bond between two like atoms of a non-metal or metalloid to those atoms.", "Electrons between the atoms, as in an electride, count as an atom's unless the density has a maximum there."], "caution": "The crystal's structure or ground state is in some doubt; see the notes after the results.", "structure": {"cell": {"a": 5.582, "b": 10.442, "c": 7.682}, "sites": [["Sr", "2a", 0, 0.0586, 0], ["Sr", "2a", 0, 0.321, 0.3558], ["Sr", "2b", 0.5, 0.1772, 0.6978], ["La", "2b", 0.5, 0.4434, 0.0509], ["In", "2a", 0, 0.363, 0.8053], ["In", "2b", 0.5, 0.1519, 0.2458]], "relaxed_in": "r²SCAN", "starting_structure": "a calculated one from the Alexandria database"}, "values": {"mean_charges_e": {"Sr": 1.19, "La": 1.0, "In": -2.28}, "charges_of_unlike_sites_e": {"In1": -2.23, "In2": -2.33}, "mean_basin_volumes_Å3": {"Sr": 24.5, "La": 33.3, "In": 58.6}}, "ground_state": {"method": "r²SCAN", "program": "our DFT code", "energy_above_hull_meV_per_atom": 45, "magnetic_order": "ferromagnetic", "kind_of_order_is_decided_in_this_method": false}, "notes_on_the_results": {"notes": ["The remaining notes are on the crystal's structure and ground state.", "The magnetic order is undecided, since no order with opposed spins was tried. DFT often gives a metal weak moments that the real one lacks, so this one's may not be real."]}, "run_times": {"this_property": ["Our DFT code, r²SCAN single point with Bader charges (12 atoms, 210 k-points, spin-polarised): 2.4 min on 16 vCPUs (AMD EPYC)."]}}